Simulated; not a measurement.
{"formula": "La5AuGa2", "space_group": "I4/mcm", "property": "electric field gradients and quadrupole couplings", "method": {"name": "r²SCAN", "program": "dft", "known_error": "These runs use the DFT code's usual PAW data, as the ground state did."}, "notes": ["The gradients are for atoms at rest. Vzz is the tensor's principal value of largest size. A coupling is the size of eQVzz/h, for the isotope's tabulated quadrupole moment Q (Stone, IAEA, INDC(NDS)-0833, 2021). A site's number counts its element's sites in the structure's order.", "Spin–orbit coupling is left out, which can move the gradients at and beside Au. In our tests it moved some heavy elements' by next to nothing, and Bi's in Bi₂Se₃ by over half.", "The gradients are those of the magnetic state, whose order, uneven filling of the orbitals or slight distortion can give a site a gradient or an asymmetry that the structure's symmetry forbids. Where it makes a site's atoms differ, the largest is given. An NQR line leaves out the hyperfine field of that order, which would split it."], "caution": "Some of these results are doubtful; see the notes after them.", "values": {"sites": {"La1": {"Vzz_1e21_V_per_m2": 13.0, "asymmetry": 0.0, "isotope": "139La", "quadrupole_coupling_size_MHz": 64.9, "highest_NQR_line_MHz": 13.9}, "La2": {"Vzz_1e21_V_per_m2": 3.75, "asymmetry": 0.36, "isotope": "139La", "quadrupole_coupling_size_MHz": 18.7, "highest_NQR_line_MHz": 3.95}, "Au": {"Vzz_1e21_V_per_m2": -8.23, "asymmetry": 0.0, "Vzz_axis": "along c", "isotope": "197Au", "quadrupole_coupling_size_MHz": 109, "highest_NQR_line_MHz": 54.4}, "Ga": {"Vzz_1e21_V_per_m2": 1.27, "asymmetry": 0.57, "isotope": "69Ga", "quadrupole_coupling_size_MHz": 5.25, "highest_NQR_line_MHz": 2.76}}}, "structure": {"cell": {"a": 7.869, "c": 15.448}, "sites": [["La", "4c", 0, 0, 0], ["La", "16l", 0.1752, 0.6752, 0.149], ["Au", "4a", 0, 0, 0.25], ["Ga", "8h", 0.3856, 0.8856, 0]], "relaxed_in": "r²SCAN", "starting_structure": "a calculated one from the Alexandria database"}, "ground_state": {"method": "r²SCAN", "program": "dft", "energy_above_hull_meV_per_atom": 40, "magnetic_order": "ferromagnetic", "kind_of_order_is_decided_in_this_method": false}, "notes_on_the_results": {"notes": ["By Löwdin's projections in the DFT code, Au's d orbitals hold 9.55 electrons, and dxy + dx²−y² − (dxz + dyz)/2 − dz² is −0.02, with z along the axis of Vzz. These counts move charge from anions to cations, so they compare only between sites with like neighbours, and to about 0.03 electron. A positive imbalance makes Vzz more positive, but uneven p orbitals, which aren't counted, often outweigh it.", "The gradient at Au is less sure than the known error says. Those of linear gold(I) were 11 to 38% too small, and those of square-planar gold(III) up to 1.9 mm/s off, most of all where the measured one is near zero.", "At La1, La2 and Ga, a coarser mesh of k-points may change the gradient by up to a quarter, or by 0.04 × 10²¹ V/m² where it is small.", "The remaining notes are on the crystal's structure and ground state.", "The magnetic order is undecided, since a rougher run with opposed spins, which are slight within the atomic spheres, ended near or below parallel spins and wasn't followed up. DFT often gives a metal weak moments that the real one lacks, so this one's may not be real."]}, "run_times": {"this_property": ["r²SCAN single point with electric field gradients (16 atoms, 432 k-points, spin-polarised): 9.9 min on 16 vCPUs (Intel Xeon).", "r²SCAN single point with electric field gradients on a coarser k-mesh as a check (16 atoms, 200 k-points, spin-polarised): 7.4 min on 4 vCPUs (Intel Xeon).", "r²SCAN single point (16 atoms, 200 k-points, spin-polarised): 46 s on 16 vCPUs (AMD EPYC).", "Together these used 3.3 vCPU-hours."]}}